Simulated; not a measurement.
{"formula": "MgCd4Se5", "space_group": "I-4", "property": "point defect", "of": {"defect": "Se vacancy", "site": ["Se", "2c", 0, 0.5, 0.25]}, "method": {"name": "r²SCAN+rVV10 supercell at one k-point, searched from several starting structures in PBEsol, corrected for its size, and set against HSE06's band edges", "program": "VASP 6.6.1, with our DFT code for the band edges and the permittivity, and pydefect 0.10.1 for the correction", "known_error": "Seven anion vacancies' levels were 0.6 eV from measured ones on average; formation energies were 0.5 eV off for Schottky and Frenkel pairs, nearly all in halides, and a like calculation of neutral oxygen vacancies was 0.8 eV off."}, "notes": ["The remaining notes are on the crystal's structure and ground state.", "The gap in r²SCAN+rVV10 is typically 20 to 30% too narrow, by our tests."], "caution": "Some of these results are doubtful; see the notes after them.", "values": {"host_band_gap_eV": 1.94, "stable_charges": [2, 0], "further_charges_may_be_stable": true, "transition_levels": [{"charges": "+2/0", "above_valence_band_eV": 1.08, "below_conduction_band_eV": 0.86}], "formation_energy_with_fermi_level_at_valence_band_top_eV": {"+2": -0.6, "+1": 0.9, "0": 1.57}, "formation_energy_with_fermi_level_in_mid_gap_eV": 1.34, "growth_for_these_energies": {"favours_the_defect": "most", "chemical_potentials_from_elements_at_0_K_eV": {"Se": -1.45}, "in_equilibrium_with": ["the phases into which the crystal would decompose, in its place", "elemental Cd", "solid CdSe from the Materials Project"]}, "opposite_growth": {"chemical_potentials_from_elements_at_0_K_eV": {"Se": -0.07}, "in_equilibrium_with": ["the phases into which the crystal would decompose, in its place", "solid MgSe from the Materials Project", "solid MgSe₂ from the Materials Project"], "adds_to_formation_energy_eV": 1.39}, "capture_of_a_carrier": {"charge_before": 1, "captures": "electron", "zero_phonon_line_eV": 1.27, "relaxation_energy_eV": 0.94, "mean_phonon_energy_meV": 10, "huang_rhys_factor": 92.1, "classical_barrier_to_nonradiative_capture_eV": 0.03, "emission_peak_if_radiative_eV": null, "emission_width_at_300_K_eV": null}}, "structure": {"cell": {"a": 9.589, "c": 6.065}, "sites": [["Mg", "2a", 0, 0, 0], ["Cd", "8g", 0.1003, 0.2984, 0.5008], ["Se", "2c", 0, 0.5, 0.25], ["Se", "8g", 0.0973, 0.8044, 0.757]], "relaxed_in": "r²SCAN+rVV10", "starting_structure": "a calculated one, made by putting other elements into a structure from the Materials Project or the Crystallography Open Database and relaxing it with the learned potential PET-OMat"}, "ground_state": {"method": "r²SCAN+rVV10", "program": "our DFT code", "energy_above_hull_meV_per_atom": 6, "magnetic_order": "none"}, "notes_on_the_results": {"notes": ["Charges from +2 to 0 were calculated, in a supercell of 50 atoms whose images lie 9.6 Å apart. There, at one mean-value k-point, away from Γ, VASP relaxed eight defect structures with PBEsol, and then, with r²SCAN+rVV10, the best at each charge that the defect held. A relaxation stops, often at its first step in the second functional, once it is predicted to gain under 4 meV more in the first or 8 meV in the second, and that gain is counted. One that runs out of steps may have up to 50 meV left. The size correction (after Kumagai and Oba) uses a static permittivity of 9.0. Of two sites it is on the one that is lowest at a charge of +2, by 0.19 eV in PBEsol. Its other charges were started only there, and on another site its levels may differ.", "Aligned by the mean electrostatic potential, HSE06's valence-band top lies 0.28 eV below r²SCAN+rVV10's, and its conduction-band bottom 0.21 eV above r²SCAN+rVV10's, whose gap is 1.44 eV with the supercell's settings. Unless it is said below, a deep level stays put while those edges move, so its depth changes by that edge's shift.", "The level (+2/0) takes more than one electron at once (negative U), and there the charge +1 lies 0.42 eV higher.", "At a charge of +2, its 4 nearest Cd (at first 2.64 Å away) move about 0.65 Å outwards. At a charge of 0, its 4 nearest Cd (at first 2.64 Å away) move by up to 0.1 Å outwards and 0.8 Å inwards.", "These energies put the crystal 6 meV per atom above its competing phases of other formulas, which is within the functional's error, so it is taken as level with them, which narrows the chemical potentials' range or fixes them.", "At a charge of +1 the defect can capture an electron from the conduction-band bottom, which frees 1.27 eV. The atoms then move, by 10.9 amu^½ Å in mass-weighted distance, and give 0.94 eV to phonons, so the emission peaks at 0.34 eV. Of that relaxation, 0.09 eV is the correction for the cell's size, mostly for the ions' polarisation beyond it. The motion and its forces are only those within the cell. By the forces that set off that motion, the phonons' mean energy is 10 meV, and so the Huang–Rhys factor is 92. That makes the band 0.23 eV wide at half its height in the cold, and 0.52 eV at 300 K. The two states' parabolas cross 0.03 eV up, which is the classical barrier to capture without light. Any error in HSE06's gap passes into these energies. This capture is at the level (+1/0), 0.67 eV above the valence-band top and 1.27 eV below the conduction-band bottom. That isn't among the levels above, since the state at a charge of +1 misses being stable by 0.42 eV where it comes nearest. In that state, with one unpaired electron and 57% of the atoms' spin on two Cd and two Se, its 4 nearest Cd (at first 2.64 Å away) move by up to 0.5 Å outwards and 0.3 Å inwards. Stiff modes rule the phonons' mean energy, so the Huang–Rhys factor is a lower bound. By these energies so much of what the capture frees goes to phonons that it would hardly give light, so its peak and width are only for information. In our tests in GaN, this method's emission peaks were 0.15 to 0.9 eV too low.", "No run was made at a negative charge, since the search stops where PBEsol shows no level of the defect's own for more electrons, so such a state isn't ruled out.", "With the Fermi level less than 0.30 eV above the valence-band top its energy is below zero, so it would form until it had pushed the Fermi level back."]}, "run_times": {"this_property": ["Our DFT code, r²SCAN single point, 2 runs (10 atoms): 7 s (32 k-points) and 14 s (160 k-points) on 4 vCPUs (AMD EPYC).", "Our DFT code, r²SCAN single point with band energies, 2 runs (10 atoms, 32 k-points): 7 s (bands at 3 k-points) and 23 s (bands at 45 k-points) on 4 vCPUs (AMD EPYC).", "Our DFT code, HSE06 single point (10 atoms, 45 k-points): 44 s on 16 vCPUs (Intel Xeon).", "Our DFT code, r²SCAN single point with band energies (10 atoms, 81 k-points, bands at 4 k-points): 11 s on 4 vCPUs (AMD EPYC).", "Our DFT code, r²SCAN DFPT Γ-point phonons, permittivity and Born charges with their ground state (10 atoms, 48 k-points, 192-point k-mesh for the density and further k-points of its own for the field's response): 6.6 min on 4 vCPUs (Intel Xeon Platinum 8488C).", "pydefect, finite-size charge corrections, 8 runs: 2 to 3 s each on 4 vCPUs, summing to 17 s.", "Its runs, timed or not, include those on the perfect crystal, and any on an element, but not those behind its hull of competing phases."]}}